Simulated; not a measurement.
{"formula": "GeSb4Te4", "space_group": "P-3m1", "property": "electron–phonon coupling and superconductivity", "method": {"name": "An attempt at harmonic phonons and their coupling to the electrons by linear response in PBEsol, with spin–orbit coupling, and then at the isotropic Eliashberg equations, with an assumed μ* of 0.13, the conventional value (arXiv:cond-mat/9604124), which we take at the phonons' root mean square energy", "program": "dft"}, "notes": ["The second relaxation and the linear response have no dispersion forces.", "The second relaxation has no spin–orbit coupling.", "It's in PBEsol since we don't run r²SCAN's linear response with spin–orbit coupling."], "caution": "Some of these results are doubtful; see the notes after them.", "structure": {"cell": {"a": 4.278, "c": 17.508}, "sites": [["Ge", "1a", 0, 0, 0], ["Sb", "2d", "1/3", "2/3", 0.2088], ["Sb", "2d", "1/3", "2/3", 0.5439], ["Te", "2c", 0, 0, 0.306], ["Te", "2d", "1/3", "2/3", 0.9049]], "relaxed_in": "r²SCAN+rVV10", "starting_structure": "a calculated one from the Materials Project"}, "values": {"electron_phonon_coupling_lambda": null, "superconducting_temperature_K": null}, "ground_state": {"method": "r²SCAN+rVV10", "program": "dft", "energy_above_hull_meV_per_atom": 23, "magnetic_order": "none"}, "notes_on_the_results": {"notes": ["No value is given. It is a semimetal or a poor metal, with a plasma energy of 0.6 eV in PBEsol, whose few carriers depend too much on the functional and the mesh. There were 2 runs, in which the phonons' mesh, the k-points and the Fermi surface's mesh stood for supercells of the following widths. At 13, 38 and 102 Å, some phonons came out imaginary between the calculated wavevectors. At 17, 34 and 102 Å, the plasma energy was too low, and λ was 0.034.", "The run's numbers follow all the same. They may be far off.", "The DFT code relaxed the crystal again in PBEsol, where its volume is 3.3% smaller, its cell's proportions change by 3% and its atoms move by up to 0.12 Å. Linear response gave its harmonic phonons and their coupling to the electrons, with spin–orbit coupling, on a mesh that stands for a supercell 17 Å wide. The electrons' smearing of 0.4 eV, with which the phonons were calculated, can hide a weak charge-density wave. For the sums over the Fermi surface, the phonons and their coupling were interpolated onto a much denser mesh.", "Coupling: λ = 0.03, with 0.02 states per eV per atom at PBEsol's Fermi level. The density of states is averaged over much less than 0.1 eV, and a mean over that range differs from it. The phonons that couple have a logarithmic mean of 8.2 meV and a root mean square of 11.2 meV, so λ⟨ω²⟩ = 4 meV². That product goes inversely as the mass of the atoms that move, so it weighs light atoms most, and compares the strength of scattering only between crystals of like masses. The highest phonon is 21.1 meV.", "Phonons under 10.9 meV give half of λ. By wavevector, the 2% of the zone that couples most strongly gives half. The three lowest of the 27 branches give 14%. By the atoms that move, Ge gives 0.00, Sb gives 0.01 and Te gives 0.02.", "Transition: the isotropic Eliashberg equations give none down to 0.1 K with an assumed repulsion of μ* = 0.13, or even 0.10.", "The coupling makes the electrons 1 + λ = 1.03 times as heavy, and with that their heat capacity over the temperature is γ = 0.49 mJ/(mol K²) per formula unit. The bands alone give a plasma energy of E = 0.6 eV and a Fermi speed of v = 0.40 × 10⁶ m/s, in the mean over directions. With no isotropic transition, no gap, penetration depth or coherence length is given.", "With an eighth of the points on the mesh for the Fermi surface, λ comes out within 1%. The density of states on the mesh for the Fermi surface is 11% above the converged one, so λ is probably about as much too high. The figure that is given for the states at the Fermi level is the converged one, and not the mesh's. These numbers are from the run at 17, 34 and 102 Å. At q = (0, 0, 0.5) and q = (0.5, 0, 0.5) in the reciprocal axes of the cell that is given, where a distortion would double the primitive cell, the phonons are merely interpolated, so an instability there could be missed.", "The remaining notes are on the crystal's structure and ground state.", "The ground state's bands, in r²SCAN+rVV10, touch or overlap only slightly, and that functional can close a real gap."], "on_the_method": {"known_error": "In our tests on 11 heavy superconductors it gave 0.4 to 3.4 times the measured transition temperatures, and typically 0.8 times. Those runs had passed the checks that this one failed."}}, "run_times": {"this_property": ["PBEsol single point (9 atoms, 36 k-points): 6 s on 4 vCPUs (Intel Xeon).", "PBEsol relaxation, 2 runs (9 atoms): 17 s (98 k-points, 8 steps) and 24 s (225 k-points, 7 steps) on 4 vCPUs (Intel Xeon).", "PBEsol relaxation (9 atoms, 441 k-points, 5 steps): 11 s on 16 vCPUs (AMD EPYC).", "PBEsol+SOC DFPT electron–phonon coupling with its ground state, Boltzmann resistivity and Eliashberg equations, stopped early after an imaginary phonon (9 atoms, 243 k-points, 9-point q-mesh): 3.1 h on 60 vCPUs (Intel Xeon).", "PBEsol+SOC DFPT electron–phonon coupling with its ground state, Boltzmann resistivity and Eliashberg equations (9 atoms, 128 k-points, 16-point q-mesh, 3,456-point fine k- and q-mesh): 99 min on 60 vCPUs (Intel Xeon).", "Together these used 285 vCPU-hours."]}}